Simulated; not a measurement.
{"formula": "Ni7Al3", "space_group": "C2/m", "property": "relaxed structure and formation energy", "method": {"name": "r²SCAN", "program": "dft", "known_error": "On magnetic metals in our tests, it missed measured formation enthalpies by 0.08 eV per atom and volumes by 2% on average. Its competing phases and elements may have used one too. Put on one zero, their energies agreed within 0.13 meV per atom in nine of ten, but about one magnetic run in fifty ended in another state."}, "notes": ["A learned potential took the relaxation's first steps, and DFT finished it. No distortion of lower symmetry was looked for, except any that an order of spins or orbitals brings, so the crystal may be unstable against one.", "The hull is built from a list of measured and predicted phases of these elements, in the same method. Most of those were relaxed by a learned potential and then loosely by DFT, which in a few left the potential's cell as it was.", "In our tests the cohesive energies of 22 transition metals missed by 0.4 eV per atom on average, and a compound carries its elements' errors in proportion.", "The states at the Fermi level are averaged over about 0.1 eV.", "A label such as Ni1 counts that element's sites, in the structure's order.", "The formation energy is relative to ferromagnetic fcc Ni and fcc Al."], "caution": "Some of these results are doubtful; see the notes after them.", "values": {"formation_energy_eV_per_atom": -0.458, "energy_above_hull_meV_per_atom": 21, "cohesive_energy_eV_per_atom": 4.79, "band_gap_eV": 0.0, "states_at_fermi_level_per_eV_per_atom": 0.56, "unenhanced_sommerfeld_coefficient_mJ_per_K2_per_mol_of_atoms": 1.33, "density_g_per_cm3": 7.35, "volume_Å3_per_atom": 11.12, "magnetic_order": "antiferromagnetic", "kind_of_order_is_decided_in_this_method": false, "net_moment_μB_per_formula_unit": 0.0, "dimensions_of_bonding": 3, "is_polar": false, "nearest_neighbours_Å": {"Ni–Al": 2.4, "Ni–Ni": 2.48}, "neighbours": {"Ni1": "4 Al (2 at 2.40 and 2 at 2.48 Å) and 8 Ni (4 at 2.51 and 4 at 2.55 Å) [cuboctahedron]", "Ni2": "5 Al at 2.41 to 2.54 Å and 7 Ni at 2.48 to 2.61 Å [cuboctahedron]", "Ni3": "5 Al (2 at 2.44, 1 at 2.51 and 2 at 2.54 Å) and 7 Ni at 2.48 to 2.57 Å [cuboctahedron]", "Ni4": "8 Ni at 2.48 to 2.51 Å and 4 Al (2 at 2.52 and 2 at 2.53 Å) [cuboctahedron]", "Al1": "12 Ni at 2.48 to 2.54 Å [cuboctahedron]", "Al2": "10 Ni at 2.40 to 2.54 Å and 2 Al at 2.77 Å [cuboctahedron]"}, "lowest_mixture_of_other_formulas": [{"formula": "Ni2Al", "space_group": "Pmma", "share_of_atoms": 0.6, "formation_energy_eV_per_atom": -0.515, "structure_is_by_analogy": true}, {"formula": "Ni3Al", "space_group": "Pm-3m", "share_of_atoms": 0.4, "formation_energy_eV_per_atom": -0.424, "structure_is_from": "the Materials Project"}], "energy_above_that_mixture_meV_per_atom": 21}, "structure": {"cell": {"a": 12.79, "b": 3.638, "c": 4.961, "beta": 105.58}, "sites": [["Ni", "2a", 0, 0, 0], ["Ni", "4i", 0.2026, 0, 0.6151], ["Ni", "4i", 0.3959, 0, 0.1805], ["Ni", "4i", 0.402, 0, 0.6839], ["Al", "2c", 0, 0, 0.5], ["Al", "4i", 0.1945, 0, 0.1211]], "relaxed_in": "r²SCAN", "before_relaxation": {"source": "a calculated one from the Open Quantum Materials Database", "space_group": "C2/m", "cell": {"a": 12.821, "b": 3.7, "c": 4.994, "beta": 105.69}, "sites": [["Ni", "2a", 0, 0, 0], ["Ni", "4i", 0.2026, 0, 0.618], ["Ni", "4i", 0.3947, 0, 0.174], ["Ni", "4i", 0.4028, 0, 0.679], ["Al", "2c", 0, 0, 0.5], ["Al", "4i", 0.1951, 0, 0.1242]]}}, "notes_on_the_results": {"notes": ["Learned potentials relaxed some other structures of this formula and put them higher, and DFT didn't calculate them, so one may still be lower. The nearest is in space group P-1, and is estimated to lie about 45 meV per atom higher.", "The relaxed crystal is itself among the listed phases, one from OQMD.", "The magnetic order is undecided, since the lowest states are too close to rank with confidence. Only some starts reach its moments, and DFT often gives such a metal moments that the real one lacks, so this one's may not be real."]}, "run_times": {"relaxation_and_ground_state": ["The learned potential PET-OMat, first guess at the structure, which DFT may not use (10 atoms): 10 s on 4 vCPUs (AMD EPYC).", "r²SCAN single point, 6 runs (10 atoms): from 10 s (315 k-points, light settings) to 17 s (80 k-points, spin-polarised) on 4 vCPUs (AMD EPYC), summing to 78 s.", "r²SCAN single point, 13 runs: from 7 s (10 atoms, 315 k-points, spin-polarised, light settings) to 37 s (20 atoms, 168 k-points, spin-polarised, light settings) on 16 vCPUs (AMD EPYC), summing to 3.5 min.", "r²SCAN relaxation, 3 runs (spin-polarised): from 23 s (10 atoms, 360 k-points, 8 steps) to 44 s (20 atoms, 480 k-points, 4 steps) on 16 vCPUs (AMD EPYC), summing to 95 s.", "r²SCAN single point with band energies (20 atoms, 480 k-points, bands at 283 k-points, spin-polarised): 65 s on 16 vCPUs (AMD EPYC).", "Together these used 1.7 vCPU-hours."]}}